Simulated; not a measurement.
{"formula": "ReO2", "space_group": "Pbcn", "property": "electric field gradients and quadrupole couplings", "method": {"name": "r²SCAN", "program": "dft", "known_error": "In our tests on 74 crystals, none a known magnet or with a U, 83 quadrupole couplings lay typically 10% from the measured ones, but small ones can be far off, and in four salts with nearly degenerate d orbitals Fe's Mössbauer splittings were mostly 1.6 to 3 times too large."}, "notes": ["The gradients are for atoms at rest. Vzz is the tensor's principal value of largest size. A coupling is the size of eQVzz/h, for the isotope's tabulated quadrupole moment Q (Stone, IAEA, INDC(NDS)-0833, 2021). The gradients are calculated with harder PAW data than usual, which can change the gradients at elements other than Re by about a tenth.", "Spin–orbit coupling is left out, which can move the gradients at and beside Re. In our tests it moved some heavy elements' by next to nothing, and Bi's in Bi₂Se₃ by over half.", "The gradients are those of the magnetic state, whose order, uneven filling of the orbitals or slight distortion can give a site a gradient or an asymmetry that the structure's symmetry forbids. Where it makes a site's atoms differ, the largest is given. An NQR line leaves out the hyperfine field of that order, which would split it.", "The remaining notes are on the crystal's structure and ground state.", "The magnetic orders were compared without spin–orbit coupling, which is strong on Re, and can change which is lowest.", "r²SCAN can choose the wrong magnetic order, or give one to a crystal that really has none."], "caution": "Some of these results are doubtful; see the notes after them.", "structure": {"cell": {"a": 4.831, "b": 5.659, "c": 4.564}, "sites": [["Re", "4c", 0, 0.1069, 0.25], ["O", "8d", 0.2584, 0.1396, 0.5907]], "relaxed_in": "r²SCAN", "starting_structure": "a measured one from the Crystallography Open Database"}, "values": {"sites": {"Re": {"Vzz_1e21_V_per_m2": -1.92, "asymmetry": 0.97, "isotope": "187Re", "quadrupole_coupling_size_MHz": 90.1, "highest_NQR_line_MHz": 23.9}, "O": {"Vzz_1e21_V_per_m2": -7.86, "asymmetry": 0.59, "isotope": "17O", "quadrupole_coupling_size_MHz": 4.87, "highest_NQR_line_MHz": 1.38}}}, "ground_state": {"method": "r²SCAN", "program": "dft", "energy_above_hull_meV_per_atom": 0, "magnetic_order": "antiferromagnetic"}, "notes_on_the_results": {"notes": ["By Löwdin's projections, Re's d orbitals hold 5.11 electrons, and dxy + dx²−y² − (dxz + dyz)/2 − dz² is +0.14, with z along the axis of Vzz. These counts move charge from anions to cations, so they compare only between sites with like neighbours, and to about 0.03 electron. A positive imbalance makes Vzz more positive, but uneven p orbitals, which aren't counted, often outweigh it.", "Where the asymmetry is near 1, Vzz's sign and axis say little.", "The remaining notes are on the crystal's structure and ground state.", "Without a U, the gap in r²SCAN of a compound with moments on an open d shell can be several times too narrow."]}, "run_times": {"this_property": ["r²SCAN single point with electric field gradients (12 atoms, 300 k-points, spin-polarised, 800 eV cutoff): 4.2 min on 4 vCPUs (AMD EPYC).", "r²SCAN single point (12 atoms, 300 k-points, spin-polarised): 92 s on 4 vCPUs (AMD EPYC).", "Together these used 23 vCPU-minutes."]}}